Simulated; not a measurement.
{"formula": "BaSnTe2", "space_group": "P2_1/c", "property": "spin–orbit splittings at the band edges", "method": {"name": "r²SCAN with spin–orbit coupling", "program": "dft", "known_error": "In our tests on 11 semiconductors with no atom heavier than tellurium, r²SCAN's split-off energies were typically 5% under the measured ones (in Carrier and Wei, arXiv:cond-mat/0403409), while its gaps are usually too narrow, and its spin splittings have had only one test against measurement (Sakano et al., arXiv:1205.3005)."}, "notes": ["The bands, and so the gap, were made self-consistent with spin–orbit coupling, with no atom moved.", "The crystal has an inversion, which with time reversal keeps every level twofold, so no band's spins are split.", "Coordinates of k are in the reciprocal axes of the conventional cell.", "The remaining notes are on the crystal's structure and ground state.", "The gap in r²SCAN+rVV10 is typically 20 to 30% too narrow, by our tests."], "caution": "The crystal's structure or ground state is in some doubt; see the notes after the results.", "values": {"r²SCAN_gap_without_the_coupling_eV": 1.64, "r²SCAN_gap_with_the_coupling_eV": 1.56, "valence_top_at": "near k = (0.19, 0.5, −0.38)", "conduction_bottom_at": "near k = (0.5, 0, −0.45)", "valence_spin_splitting_meV": 0, "valence_spin_splitting_coefficient_α_eV_Å": 0, "conduction_spin_splitting_meV": 0, "conduction_spin_splitting_coefficient_α_eV_Å": 0}, "structure": {"cell": {"a": 6.802, "b": 12.942, "c": 6.847, "beta": 98.03}, "sites": [["Ba", "4e", 0.1082, 0.1045, 0.2879], ["Sn", "4e", 0.5773, 0.135, 0.8346], ["Te", "4e", 0.1495, 0.1306, 0.7961], ["Te", "4e", 0.3848, 0.6433, 0.0989]], "relaxed_in": "r²SCAN+rVV10", "starting_structure": "a guess, made by putting other elements into another crystal's structure, and relaxing or resizing it with learned potentials"}, "ground_state": {"method": "r²SCAN+rVV10", "program": "dft", "energy_above_hull_meV_per_atom": 24, "magnetic_order": "none"}, "notes_on_the_results": {"notes": ["Without the coupling, neither edge is a threefold level that lies clear of the other bands, so no split-off energy is given.", "The remaining notes are on the crystal's structure and ground state.", "The crystal's relaxation moved far from the starting structure."]}, "run_times": {"this_property": ["r²SCAN single point (16 atoms, 16 k-points): 16 s on 4 vCPUs (AMD EPYC).", "r²SCAN single point (16 atoms, 72 k-points): 14 s on 16 vCPUs (AMD EPYC).", "r²SCAN single point with band energies, 4 runs (16 atoms, 16 k-points): from 18 s (bands at 44 k-points) to 26 s (bands at 84 k-points) on 16 vCPUs (AMD EPYC), summing to 85 s.", "r²SCAN single point with band energies, 2 runs (16 atoms, 16 k-points, bands at 15 k-points): 21 to 29 s each on 4 vCPUs (AMD EPYC).", "r²SCAN+SOC single point with band energies (16 atoms, 16 k-points, with a search for the band edges over many further k-points): 39 s on 16 vCPUs (AMD EPYC).", "Together these used 41 vCPU-minutes."]}}